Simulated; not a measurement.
{"formula": "LiCaNiF6", "space_group": "P-31c", "property": "lattice thermal conductivity", "of": {"temperature_K": 300}, "method": {"name": "the phonons' Boltzmann equation with three-phonon, four-phonon and isotope scattering but none by spins, and wave-like tunnelling between branches, on forces from r²SCAN+U", "program": "The DFT code, phono3py 4.13 and FourPhonon 1.3, with our own scripts for the force constants", "known_error": "In our test of r²SCAN near 300 K on 7 crystals with such strongly damped phonons, it was typically a factor of 1.4 from the measured value, and mostly too low. None of those was a metal or a magnet, or held hydrogen."}, "notes": ["The crystal is taken as perfectly ordered, and any mixing of its elements on one kind of site, as in a solid solution, would usually lower the conductivity, and greatly if their masses differ widely.", "The conductivity is a mean over directions, for the perfect lattice as it is at 0 K, whether or not that survives to this temperature.", "The force constants were fitted to the forces in 78 randomly displaced supercells, with Born charges found by perturbation theory with PBEsol+U, on the crystal as relaxed in that, with a U of 6.2 eV on Ni.", "The forces are those of the antiferromagnetic state that was calculated, at 0 K. Heat that the spins carry is left out, and so is their scattering of phonons. That scattering would lower the lattice's part, above all where the spins are disordered. In our test at 300 K, MnF₂, MnO and MnTe, and NiO and Fe₂O₃ with a U, came out at 0.7 to 1.4 times their measured conductivities, but Cr₂O₃ at 3.4 times.", "The strongest bonds set the cubic forces' share, which says little of a loosely held atom.", "The carriers' medians are weighted by the heat that each mode carries, and that of the free path needn't be the product of the other two. These medians follow whichever modes still carry the heat, so more scattering can raise them.", "Branches are counted from the lowest at each wavevector.", "The phonons' mesh has 405 wavevectors, and a listed mode's share of the heat is that of all its equivalent wavevectors together. The modes nearest Γ also stand for the longer waves that the mesh misses, so their shares, and those of the lowest frequencies, depend on the mesh.", "Tunnelling between branches is in the conductivity, and is left out of the shares of the heat and of the medians.", "The heat capacity and the diffusivity too are the vibrations' alone.", "Wavevectors q are in the reciprocal axes of the conventional cell.", "The remaining notes are on the crystal's structure and ground state.", "In our tests on five chlorides and bromides, the gap in r²SCAN with a U was up to 1.5 eV too narrow. We have tested no fluoride, whose gap may be several eV too narrow.", "r²SCAN+U can choose the wrong magnetic order, or give one to a crystal that really has none."], "caution": "Some of these results are doubtful; see the notes after them.", "values": {"conductivity_W_per_m_K": 3.5, "conductivity_by_axis_W_per_m_K": {"a": 3.5, "b": 3.5, "c": 3.5}, "isotopically_pure_conductivity_W_per_m_K": 3.5, "conductivity_in_100_nm_grains_W_per_m_K": 2.9, "conductivity_by_axis_within_one_100_nm_grain_W_per_m_K": {"a": 2.9, "b": 2.9, "c": 3.0}, "frequency_below_which_heat_is_carried_in_100_nm_grains_cm-1": {"50%": 69, "90%": 207}, "percent_of_heat_by_the_lowest_three_branches_in_100_nm_grains": 61, "lattice_thermal_diffusivity_mm2_per_s": 1.2, "isochoric_heat_capacity_MJ_per_m3_K": 2.88, "heat_carriers": {"median_free_path_nm": 17, "median_speed_km_per_s": 2.9, "median_lifetime_ps": 5.4, "percent_of_heat_capacity_that_carries_half_the_heat": 0.96}, "frequency_below_which_heat_is_carried_cm-1": {"50%": 64, "90%": 183}, "percent_of_heat_by_frequency_cm-1": {"0 to 25": 3, "25 to 50": 35, "50 to 75": 24, "75 to 100": 13, "100 to 125": 5, "125 to 150": 4, "150 to 175": 4, "175 to 200": 2, "200 to 225": 2, "225 to 250": 2, "over 250": 5}, "percent_of_heat_by_branch": {"1": 24, "2": 24, "3": 20, "4": 5, "5": 4, "6": 2, "7 to 54": 21}, "modes_that_carry_the_most_heat": [{"branch": 1, "at": "q = (1/9, 0, 1/5)", "equivalent_wavevectors": 12, "frequency_cm-1": 29, "speed_km_per_s": 3.0, "lifetime_ps": 22, "percent_of_heat": 6.4}, {"branch": 2, "at": "q = (1/9, 0, 1/5)", "equivalent_wavevectors": 12, "frequency_cm-1": 35, "speed_km_per_s": 4.1, "lifetime_ps": 12, "percent_of_heat": 6.1}, {"branch": 3, "at": "q = (1/9, 0, 0)", "equivalent_wavevectors": 6, "frequency_cm-1": 48, "speed_km_per_s": 5.5, "lifetime_ps": 9.4, "percent_of_heat": 5.4}, {"branch": 3, "at": "q = (1/9, 0, 1/5)", "equivalent_wavevectors": 12, "frequency_cm-1": 64, "speed_km_per_s": 5.3, "lifetime_ps": 5.4, "percent_of_heat": 4.7}, {"branch": 2, "at": "q = (1/9, 0, 0)", "equivalent_wavevectors": 6, "frequency_cm-1": 34, "speed_km_per_s": 3.9, "lifetime_ps": 14, "percent_of_heat": 4.2}, {"branch": 3, "at": "q = (0, 0, 1/5)", "equivalent_wavevectors": 2, "frequency_cm-1": 36, "speed_km_per_s": 5.1, "lifetime_ps": 20, "percent_of_heat": 2.9}, {"branch": 1, "at": "q = (1/9, 0, 0)", "equivalent_wavevectors": 6, "frequency_cm-1": 21, "speed_km_per_s": 2.4, "lifetime_ps": 23, "percent_of_heat": 2.6}, {"branch": 2, "at": "q = (1/9, 0, 2/5)", "equivalent_wavevectors": 12, "frequency_cm-1": 56, "speed_km_per_s": 4.0, "lifetime_ps": 5.4, "percent_of_heat": 2.1}], "heat_capacity_weighted_anharmonic_linewidth_percent_of_frequency": 4.8, "cubic_forces_at_classical_thermal_displacements_percent_of_harmonic": 21, "four_phonon_percent_of_heat_carrying_phonons_scattering": 8, "tunnelling_percent_of_conductivity": 19}, "structure": {"cell": {"a": 5.077, "c": 9.73}, "sites": [["Li", "2c", "1/3", "2/3", 0.25], ["Ca", "2b", 0, 0, 0], ["Ni", "2d", "2/3", "1/3", 0.25], ["F", "12i", 0.0159, 0.3648, 0.6408]], "relaxed_in": "r²SCAN+U (U = 2.4 eV on Ni)", "starting_structure": "a calculated one from the Materials Project"}, "ground_state": {"method": "r²SCAN+U", "program": "dft", "energy_above_hull_meV_per_atom": 23, "magnetic_order": "antiferromagnetic", "kind_of_order_is_decided_in_this_method": false}, "notes_on_the_results": {"notes": ["Those differ slightly, which adds to the error of any difference between the runs, and can by itself fail a check.", "The conductivity would be 7% higher without four-phonon scattering, and unchanged in the relaxation-time approximation.", "Our own correction for the longest sound waves, which phono3py's mesh samples poorly, gives 11% of the conductivity.", "The grains' walls are taken to scatter every phonon. The conductivity in grains includes 0.66 W/(m K) of tunnelling, which was calculated again with the walls' scattering added to the modes' widths. The values by axis within one grain include tunnelling.", "Tunnelling isn't calculated again for the mean values without four-phonon scattering and with one isotope of each element, but is held at 0.66 W/(m K).", "By the fitted force constants, the lowest optical mode at Γ is 90 cm⁻¹, moving the atoms mostly perpendicular to c, with 68% of its kinetic energy on F and 29% on Ni; and the lowest mode of the waves that double the cell, at M, is 57 cm⁻¹, moving the atoms mostly perpendicular to c, with 41% of its kinetic energy on F, 36% on Ca and 21% on Ni. A mode can be low because its atoms are heavy, so these shares needn't show which atom is held most loosely.", "At 300 K its phonons are strongly damped. Heat then also shifts their frequencies, which is left out, and can change the value by a third or more.", "A separate calculation of its harmonic spectrum, by frozen waves, found no imaginary mode at its own wavevectors.", "The remaining notes are on the crystal's structure and ground state.", "Another structure of this formula, one from the Materials Project in space group Cc, which starts out like the crystal and relaxes to a lower minimum that is 2% smaller in volume, lies 10 meV per atom below the crystal.", "The magnetic order is undecided, since the lowest states are too close to rank with confidence.", "The gap depends on the order: in r²SCAN+U and on the same k-points, another state, with a net moment of 3.0 μB per formula unit, has a gap that is 0.05 eV narrower."]}, "run_times": {"this_property": ["Drawing of randomly displaced supercells: 2 s on 4 vCPUs (AMD EPYC).", "r²SCAN+U single point, 80 runs (spin-polarised): from 22 s (54 atoms, 2×2×2 k-mesh) to 13 min (90 atoms, 18 k-points) on 16 vCPUs (AMD EPYC), summing to 1.9 h.", "r²SCAN+U single point, with its SCF unconverged, 2 runs (90 atoms, 8 k-points, spin-polarised): 14 to 16 min each on 16 vCPUs (AMD EPYC).", "r²SCAN+U single point, 2 runs (90 atoms, 8 k-points, spin-polarised): 27 to 43 min each on 32 vCPUs (AMD EPYC).", "PBEsol+U single point, 5 runs (18 atoms, spin-polarised): from 9 s (32 k-points, light settings) to 28 s (256 k-points) on 4 vCPUs (AMD EPYC), summing to 69 s.", "PBEsol+U search for the lowest filling of the orbitals, 2 runs (18 atoms, 12 k-points, spin-polarised, light settings): 7 s to 3.6 min each on 4 vCPUs (AMD EPYC).", "PBEsol+U relaxation (18 atoms, 48 k-points, spin-polarised, 5 steps): 21 s on 4 vCPUs (AMD EPYC).", "PBEsol+U single point with band energies, 3 runs (18 atoms, 256 k-points, spin-polarised): from 16 s (bands at 21 k-points) to 18 s (bands at 24 k-points) on 16 vCPUs (AMD EPYC), summing to 52 s.", "PBEsol+U DFPT permittivity and Born charges with their ground state (18 atoms, 75 k-points, 144-point k-mesh for the field's response in a reduced basis, spin-polarised): 3.6 min on 16 vCPUs (AMD EPYC).", "phono3py and FourPhonon, phonon Boltzmann transport with three-phonon scattering and randomly sampled four-phonon processes, after a fit of force constants to given forces (18 atoms, 405 three-phonon q-points): 5.5 min on 16 vCPUs (AMD EPYC).", "Together these used 79 vCPU-hours."]}}